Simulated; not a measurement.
{"formula": "MgTi11O20", "space_group": "Cm", "property": "band gap", "method": {"name": "HSE06, without phonons or spin–orbit coupling", "program": "dft", "known_error": "In our tests on seven magnetic oxides of Ti or V, HSE06's gap was 0.9 to 2.2 eV wider than the measured one."}, "notes": ["Whether the gap is direct is left open, since the calculated cell is nearly 4 copies of a smaller one, whose bands it folds together.", "HSE06 can hold up moments and open a false gap in a compound that is really a metal, as many with one d electron or a mixed valence are.", "The remaining notes are on the crystal's structure and ground state.", "r²SCAN+U can choose the wrong magnetic order, or give one to a crystal that really has none.", "A U can give moments to a compound with one d electron that really has none, as it does the metal SrVO₃, and VO₂, whose ions really pair."], "structure": {"cell": {"a": 7.582, "b": 19.996, "c": 5.304, "beta": 110.71}, "sites": [["Mg", "2a", -0.0064, 0, -0.0109], ["Ti", "2a", 0.4933, 0, 0.0038], ["Ti", "4b", 0.3029, 0.2499, 0.2266], ["Ti", "4b", 0.3251, 0.0942, 0.3398], ["Ti", "4b", 0.3325, 0.4069, 0.3457], ["Ti", "4b", 0.4681, 0.1563, 0.8864], ["Ti", "4b", 0.4669, 0.3443, 0.8829], ["O", "2a", 0.2902, 0, 0.1319], ["O", "2a", 0.7708, 0, 0.1489], ["O", "4b", 0.0137, 0.2503, 0.069], ["O", "4b", 0.0571, 0.4096, 0.2387], ["O", "4b", 0.0503, 0.0899, 0.2307], ["O", "4b", 0.2385, 0.3399, 0.9951], ["O", "4b", 0.251, 0.1605, 0.9911], ["O", "4b", 0.3733, 0.3185, 0.5096], ["O", "4b", 0.3808, 0.1845, 0.5324], ["O", "4b", 0.4189, 0.4328, 0.6901], ["O", "4b", 0.4301, 0.0656, 0.7288]], "relaxed_in": "r²SCAN+U (U = 1.4 eV on Ti)", "starting_structure": "a calculated one from the Materials Project"}, "values": {"band_gap_eV": 1.46, "gap_type": null, "least_direct_gap_eV": null, "sizes_of_the_largest_moments_within_atomic_spheres_μB": {"Ti": 0.67}}, "ground_state": {"method": "r²SCAN+U", "program": "dft", "energy_above_hull_meV_per_atom": 0, "band_gap_eV": 0.74, "magnetic_order": "antiferromagnetic"}, "notes_on_the_results": {"notes": ["The remaining notes are on the crystal's structure and ground state.", "An estimate puts this formula's other structure higher. It rests on a stored DFT result in the DFT code's r²SCAN+U+rVV10, shifted by a fit to the scale of the DFT code's r²SCAN+U. Only the shift depends on a structure that a learned potential relaxed."]}, "run_times": {"this_property": ["HSE06 single point with band energies (64 atoms, 10 k-points, bands at 2 k-points, spin-polarised): 2.8 min on 32 vCPUs (AMD EPYC)."]}}